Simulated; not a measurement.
{"formula": "BaMgAl", "space_group": "Pnma", "property": "Bader charges", "method": {"name": "r²SCAN, with Bader's analysis of the density", "program": "our DFT code", "known_error": "In our tests on over 100 crystals, our DFT code's and VASP's mean charges of an element differed by 0.01 e in the median, and by about 0.3 e at most, in perchlorates, where our DFT code's match a calculation with all the electrons."}, "notes": ["A Bader charge is not an oxidation state: in a salt it's usually smaller, and in an alloy it also counts how the atoms share the space.", "Our own script averages the atoms' charges, and gives any maximum of the density on a bond between two like atoms of a non-metal or metalloid to those atoms.", "Electrons between the atoms, as in an electride, count as an atom's unless the density has a maximum there."], "values": {"mean_charges_e": {"Ba": 1.06, "Mg": 1.09, "Al": -2.15}, "mean_basin_volumes_Å3": {"Ba": 31.3, "Mg": 12.8, "Al": 49.7}}, "structure": {"cell": {"a": 8.693, "b": 5.201, "c": 8.299}, "sites": [["Ba", "4c", 0.0016, 0.25, 0.1815], ["Mg", "4c", 0.1569, 0.25, 0.5809], ["Al", "4c", 0.3134, 0.25, 0.8997]], "relaxed_in": "r²SCAN", "starting_structure": "a calculated one from the Alexandria database"}, "ground_state": {"method": "r²SCAN", "program": "our DFT code", "energy_above_hull_meV_per_atom": 65, "magnetic_order": "none"}, "run_times": {"this_property": ["Our DFT code, r²SCAN single point with Bader charges (12 atoms, 224 k-points): 39 s on 4 vCPUs (Intel Xeon)."]}}